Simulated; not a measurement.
{"formula": "Sc(OH)Br2·5H2O", "space_group": "P-1", "property": "refractive index and optical absorption", "method": {"name": "r²SCAN+rVV10 by independent particles, moved to HSE06's gap, without excitons, local fields, phonons or spin–orbit coupling", "program": "dft", "known_error": "In our tests on three crystals of molecules or rare-gas atoms the refractive index was 6 to 9% too high, partly because their relaxed cells are denser than the measured ones."}, "notes": ["The onsets rest on HSE06's gap, which is too narrow in such crystals, and leave out excitons, which lower a real edge and so take back much of that error, or reverse it. In our two tests, that gap lay 0.3 and 0.4 eV above the measured edge of absorption.", "The remaining notes are on the crystal's structure and ground state.", "In a crystal of molecules, the gap in r²SCAN+rVV10 was typically 35 to 45% narrower than by G₀W₀ in our tests."], "structure": {"cell": {"a": 7.213, "b": 8.293, "c": 8.645, "alpha": 94.16, "beta": 114.64, "gamma": 102.91}, "sites": [["Sc", "2i", 0.1273, 0.1591, 0.1733], ["O", "2i", 0.0269, 0.8998, 0.0929], ["O", "2i", 0.0513, 0.9189, 0.6829], ["O", "2i", 0.0494, 0.6511, 0.8882], ["O", "2i", 0.2953, 0.3572, 0.41], ["O", "2i", 0.3709, 0.3275, 0.1223], ["O", "2i", 0.4037, 0.083, 0.3417], ["H", "2i", 0.0359, 0.5541, 0.8092], ["H", "2i", 0.0455, 0.8223, 0.1739], ["H", "2i", 0.0689, 0.8424, 0.6013], ["H", "2i", 0.1586, 0.0261, 0.7125], ["H", "2i", 0.1875, 0.6762, 0.9892], ["H", "2i", 0.2563, 0.4609, 0.4265], ["H", "2i", 0.3477, 0.3234, 0.5231], ["H", "2i", 0.3849, 0.3068, 0.0155], ["H", "2i", 0.4265, 0.4484, 0.1664], ["H", "2i", 0.4239, 0.9756, 0.3096], ["H", "2i", 0.4545, 0.8392, 0.5877], ["Br", "2i", 0.1169, 0.6826, 0.4084], ["Br", "2i", 0.4691, 0.2522, 0.7923]], "relaxed_in": "r²SCAN+rVV10", "starting_structure": "a measured one from the Crystallography Open Database"}, "values": {"refractive_index_at_long_wavelengths": 1.62, "electronic_permittivity": 2.61, "refractive_index_at_589_nm": 1.64, "refractive_index_at_589_nm_by_polarisation": {"at 16° from a": 1.6, "at 44° from b": 1.63, "at 46° from b": 1.68}, "birefringence_at_long_wavelengths": 0.079, "birefringence_at_589_nm": 0.082, "abbe_number": 45, "onset_of_direct_absorption_at_1_per_μm_eV": 5.64, "onset_above_band_gap_eV": 0.09, "onset_of_direct_absorption_at_10_per_μm_eV": 6.53, "direct_absorption_at_589_nm_per_μm": 0, "efficiency_of_an_ideal_solar_cell_0.5_μm_thick_by_direct_absorption_percent": 0.0}, "ground_state": {"method": "r²SCAN+rVV10", "program": "dft", "energy_above_hull_meV_per_atom": 0, "magnetic_order": "none"}, "notes_on_the_results": {"notes": ["Every transition is moved up by 0.93 eV, which makes the least direct gap 5.58 eV, as in HSE06. The band gap in HSE06 is 5.55 eV, and without phonons nothing is absorbed between the two.", "The transition across r²SCAN+rVV10's least direct gap, at Γ, is weak: its Kane energy 2|p|²/m is 0.52 eV, as a mean over polarisations. The first transition at that point whose mean Kane energy is 1 eV or more lies 2.66 eV higher.", "Some polarisation reaches 1 per μm at 5.59 eV, and at 6.17 eV all of them do, a spread of 0.58 eV. The first polarisation lies at 39° from a and the last at 45° from b, 88° apart. In between, the strongest absorption falls back to 1.4 per μm, at 5.81 eV.", "Up to 13 eV, the mean ε₂, smoothed by 0.1 eV, has peaks of 2.5 at 7.8 eV, 3.8 at 9.4 eV and 3.6 at 11.9 eV."]}, "run_times": {"this_property": ["HSE06 single point with band energies (40 atoms, 12 k-points, bands at 6 k-points): 20 s on 16 vCPUs (Intel Xeon 6975P-C).", "r²SCAN+rVV10 single point with independent-particle optics (40 atoms, 48 k-points, 186 bands, k·p interpolation between the k-points): 43 s on 16 vCPUs (AMD EPYC).", "r²SCAN+rVV10 single point with independent-particle optics (40 atoms, 48 k-points, 1 k-point for the optics, 79 empty bands): 27 s on 16 vCPUs (AMD EPYC).", "Together these used 24 vCPU-minutes."]}}